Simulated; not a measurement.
{"formula": "BaLaIr", "space_group": "R-3m", "property": "orbital make-up of the electronic states", "method": {"name": "r²SCAN+rVV10, with Löwdin's projections of the states", "program": "our DFT code", "known_error": "In our tests on 61 crystals, our DFT code and VASP agreed within 0.05 eV on a centre and 1 point on a share nine times in ten, but another choice of orbitals often changes a share by 10 to 60% of itself, and typically moves a centre by 0.1 eV, or by 0.3 for an early metal's d and 0.7 for a metal's p."}, "notes": ["Our DFT code projects the states on free atoms' orbitals, made orthogonal by Löwdin's method, and our own script averages over energy, so counts and shares are approximate.", "A shell's centre is the mean energy of the middle 80% of its filled states, over all its element's atoms, and its marks are the means around their 10% and 90% points. Its count includes its share of the bonds, so a formally empty shell has one too.", "Energies are from the Fermi level, and states are counted down to −12 eV, or −17 for Ba 5p and La 5d. A shell may have gaps between its marks, so its centre is a mean and needn't be a level. Weight in a distant band can pull a mark far out, and the centre too.", "Densities of states are of both spins, and are converged to about 5%, except beside narrow peaks and in dips. Those at the Fermi level are averaged over about 0.1 eV, so beside a steep edge they take in its tail.", "The rest of the states lies in shells that aren't named, such as most elements' outer s, or in no orbital, as between the atoms. Most metals' empty p shells aren't projected on, so their neighbours' counts and shares take in part of that weight.", "The empty d shell of Ba is projected on for the shares, and not for the counts.", "The d shells of Ba and La are wide enough to take in part of the neighbours' states, so their weight in the filled states and at the Fermi level can be too high.", "The f shell of La is empty in the free atom, so its count is mixed in from other states, and its weight in the filled states and at the Fermi level depends much on the projection.", "These states are calculated without spin–orbit coupling, which would split Ba 5p and Ir 5d."], "structure": {"cell": {"a": 4.309, "c": 42.225}, "sites": [["Ba", "6c", 0, 0, 0.2161], ["La", "6c", 0, 0, 0.3757], ["Ir", "6c", 0, 0, 0.0736]], "relaxed_in": "r²SCAN+rVV10", "starting_structure": "a calculated one from the Alexandria database"}, "values": {"filled_shells": {"Ba 5p": {"electrons_per_atom": 5.9, "centre_eV": -13.84, "lower_mark_eV": -14.1, "upper_mark_eV": -13.7}, "La 5d": {"electrons_per_atom": 2.1, "centre_eV": -2.2, "lower_mark_eV": -3.1, "upper_mark_eV": -0.4}, "La 4f": {"electrons_per_atom": 0.2, "centre_eV": -2.19, "lower_mark_eV": -2.9, "upper_mark_eV": -1.1}, "Ir 5d": {"electrons_per_atom": 8.3, "centre_eV": -2.29, "lower_mark_eV": -3.0, "upper_mark_eV": -1.8}}, "states_at_the_fermi_level_per_eV_per_atom": 0.52, "mean_states_per_eV_per_atom_in_ranges_from_the_fermi_level": {"−1.5 to 0 eV": 0.44, "−0.3 to 0 eV": 0.48, "0 to 0.3 eV": 0.61, "0 to 1.5 eV": 1.07}, "shares_at_the_fermi_level_percent": {"La 5d": 36, "Ba 5d": 28, "Ir 5d": 5, "La 4f": 3, "the rest": 28}, "states_at_the_fermi_level_per_eV_per_atom_of_its_element": {"Ba 5d": 0.43, "La 5d": 0.56, "La 4f": 0.039, "Ir 5d": 0.086}}, "ground_state": {"method": "r²SCAN+rVV10", "program": "our DFT code", "energy_above_hull_meV_per_atom": 109, "magnetic_order": "none"}, "notes_on_the_results": {"notes": ["Within 1.5 eV of the Fermi level the density of states, per eV and atom and averaged over about 0.1 eV, is highest (1.68) at +1.40 eV. Within 1.5 eV of the Fermi level it is lowest (0.049) at the lower end of that range."]}, "run_times": {"this_property": ["Our DFT code, r²SCAN+rVV10 single point with density of states, 2 runs (6 atoms, 10×10×10 k-mesh, 18×18×18 k-mesh for the density of states): 23 to 81 s each on 16 vCPUs.", "Of these, the runs added for the analysis of the shells (methods run: r²SCAN+rVV10) used 6.1 vCPU-minutes.", "Of these, the runs added for the analysis of the Fermi level (methods run: r²SCAN+rVV10) used 22 vCPU-minutes.", "A calculation may also rest on runs that weren't added for it."]}}